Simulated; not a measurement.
{"title": "Dissociative adsorption, on bare wurtzite ZnO(10-10): H₂S dissociates at a bond to H", "sort": "dissociative adsorption", "process": "Steps of this sort occur in chemical vapour and atomic layer deposition. These molecules and this surface are one of many combinations that were calculated for comparison, and need not be a working process.", "equation": "H₂S → SH* + H*", "notation": "A star marks what is bound to the surface.", "surface": "bare wurtzite ZnO(10-10)", "molecules": ["H₂S, hydrogen sulfide"], "series": [{"series": "on several surfaces: H₂S dissociates at a bond to H", "what_changes": "the surface", "here": "bare wurtzite ZnO(10-10)"}, {"series": "on bare wurtzite ZnO(10-10): HY dissociates at a bond to H", "what_changes": "the molecule HY", "here": "H₂S"}], "method": {"slab": "The slab was cut from the bulk crystal, with 4 bilayers, of which the lowest 2 are held. Its back is bare and relaxed. The cell has r²SCAN+rVV10's own lattice constants. For this record DFT relaxed all but the 64 held atoms of the slab's 128 (Zn₆₄O₆₄), in a periodic cell of 12.90 by 10.39 Å at 90° (1.34 nm²) that is 27.5 Å high. Any DFT that went into making the slab beforehand, as for its lattice constants, was done in our DFT code, another plane-wave PAW code.", "dft": "Plane-wave PAW DFT in VASP 6.6.1, with a cutoff of 500 eV, the Γ point alone, Gaussian smearing of 0.01 eV and a dipole correction. Each gas is one molecule in a box, at the same cutoff. The PAW datasets are VASP's H_GW, O_GW_new, S_h and Zn_GW, whose projectors are applied in real space on slabs. Structures were converged on r²SCAN+rVV10's own forces, to 0.03 eV/Å unless a doubt says otherwise, by our optimiser, in which a learned potential only chooses the next point, or for some of this step's minima by a preconditioned L-BFGS on DFT's forces alone. Each energy is then a single point from a fresh start, with its total moment held at a whole number. Where a closed shell on a slab had orbitals that polarise easily, or a narrow gap, a start with opposed moments was tried too, and a triplet if that won, if the gap was narrow or, in r²SCAN+rVV10, if one atom had filled and empty levels close together. A molecule with a small gap was tried at other total moments. Other methods began from r²SCAN+rVV10's moments, and on a slab kept an open shell's total. The lowest state is given, and that search can miss a lower one. The values in HSE06-D3(BJ), rev-vdW-DF2 and RPBE are such single points on r²SCAN+rVV10's structures, and not those methods' own minima or saddles. RPBE has no dispersion term, so can put a state that dispersion binds, as it does a large adsorbed molecule, far too high. Short launches in RPBE start each run, seed its spins, and print the charges of r²SCAN+rVV10's orbitals, which they then hold still. Their energies and forces, of which VASP can warn, aren't used.", "search": "Paths were searched with the potential PET-MAD (PET-MAD-S 1.6, learned from r²SCAN without spin), with D3(BJ) added. From 4 choices of reacting atoms it relaxed 291 poses with the bonds half made, tried to climb from 15 of them to saddles, and drove the bonds from 30 other starts, and found 19 paths, repeats included. The choices were of these sorts: with the molecule's H brought to an O atom bonded to three Zn, and its S to a Zn atom bonded to three O, across the bond between those; with the molecule's H brought to an O atom bonded to three Zn, and its S to a Zn atom bonded to three O; with the molecule's H brought to an O atom bonded to four Zn, and its S to a Zn atom bonded to three O, across the bond between those. A second learned potential made 75 further searches for saddles and relaxed 200 poses of the adsorbed gas. 4 of the lowest paths were then tried in DFT. A path, or another reaction altogether, may exist.", "zero_point_terms": "They are harmonic, from the vibrations of 11 atoms at and around the reacting bonds, with all the others held. Each is for r²SCAN+rVV10's own states, and needn't suit a method whose value is between others. DFT's are from central differences of 0.03 Å, which soften the turning of an X–H, so that a free H₂'s or HF's reads up to about 200i cm⁻¹. "}, "known_errors": ["This sort of step missed our check against measurements. Against 2 measured activation energies of water's and methanol's sticking on Si(001), with zero-point terms added, r²SCAN+rVV10 was off by 0.45 eV on average (123% of their mean size), and too low in each. On the same structures the error was 0.27 eV (74%) in HSE06-D3(BJ), 0.33 eV (92%) in rev-vdW-DF2, 0.15 eV (40%) in RPBE. An apparent activation energy of sticking is only a rough measure of the saddle's energy from the gas. No precursor was checked. These checks, and any counts of repeated searches, are from calculations in our DFT code, another code. On our DFT code's structures for 81 cases, VASP's barriers and energies differed from that code's by a mean 0.016 eV in r²SCAN+rVV10 (1.4% of their mean size), by 0.009 eV or less in HSE06-D3(BJ) and RPBE (under 1%), and by 0.031 eV in rev-vdW-DF2 (3%). In the 38 quickest of 64 cases that were repeated whole, r²SCAN+rVV10's values differed by a median 0.013 eV (1%). But three of those searches ended with another path or site, and had values up to fourfold, or 1.5 eV, apart.", "In 97 random steps of this kind, searched with one potential, a second search with twice the tries found a path more than 0.1 eV lower, or one with no barrier, in 16, where barriers averaged 0.9 eV. Three slower ones hadn't ended, and neither search can find a mechanism that wasn't among its routes.", "In our DFT code, a finer k-mesh moved barriers and reaction energies by under 0.01 eV on average (under 1%), and by 0.17 eV at most.", "Energies are electronic ones, extrapolated to no smearing, with no zero-point, thermal or entropy terms and no spin–orbit coupling. They hold for this slab and coverage, and the slab's size wasn't varied for this case."], "doubts": ["Some of these results are doubtful; see the notes after them."], "reacting_bonds": {"where_the_product's_search_began": "with the molecule's H brought to an O atom bonded to three Zn, and its S to a Zn atom bonded to three O", "bonds_to_form": ["H130–O128", "S129–Zn114"], "bonds_to_break": ["H130–S129"]}, "outcome": "No path for this step was found, so the barrier is unknown. One search ended thus: “The search hadn't ended after 159 DFT calculations.” The product is the lowest that a separate search with the potential found, relaxed by DFT.", "values": [{"quantity": "barrier", "definition": "No path was found.", "eV": null}, {"quantity": "adsorption energy", "definition": "The energy of the adsorbed complex less that of the reactants apart. It's negative where the gas binds, before it reacts. Only places near the reacting sites were searched.", "eV": {"r²SCAN+rVV10": -0.94, "HSE06-D3(BJ)": -0.91, "rev-vdW-DF2": -0.84, "RPBE": -0.39}, "agreement": "The slab's 3 methods with dispersion agree on the sign, and span 0.10 eV, or 11% of r²SCAN+rVV10's value. RPBE, without dispersion, has the same sign as r²SCAN+rVV10.", "zero_point_term_to_add_eV": {"r²SCAN+rVV10": 0.07}}, {"quantity": "reaction energy", "definition": "The energy of the surface after the step less that of the reactants apart. It's negative where the step releases energy.", "eV": {"r²SCAN+rVV10": -2.08, "HSE06-D3(BJ)": -2.11, "rev-vdW-DF2": -1.9, "RPBE": -1.51}, "agreement": "The slab's 3 methods with dispersion agree on the sign, and span 0.21 eV, or 10% of r²SCAN+rVV10's value. RPBE, without dispersion, has the same sign as r²SCAN+rVV10.", "zero_point_term_to_add_eV": {"r²SCAN+rVV10": 0.15}}], "notes": ["HSE06-D3(BJ)'s exact exchange is on VASP's coarser grid (PRECFOCK = Fast). "], "states": {"about": "All of these are r²SCAN+rVV10's, unless a key names another method. An atom's number is its place in the cell, and a bonded neighbour is any atom within about 1.3 times the sum of the covalent radii, which at a saddle can be a mere contact. Energies count from the surface before the step, with any arriving gas far away. Stiff vibrations are the harmonic ones above 1300 cm⁻¹, of the atoms around the reacting bonds alone. A slab's gap and edges are those of the whole thin slab at its k-points, surface states and underside included, so they aren't the material's own. Where a molecule has no bound empty level, its LUMO is a state of its box. The dipole is the whole cell's, and is positive where its positive end is on top. Bader's charges are from VASP's smooth valence density, in basins that critic2 found, and in tests lay up to 0.23 e from those of our DFT code (about 6% of Si's, and 10% of H's). ", "in_order": [{"state": "the surface before the step", "is": "a minimum", "bonded_neighbours_Å": {"Zn114": "O122 1.84, O106 1.91, O108 1.91", "O128": "Zn120 1.84, Zn98 1.91, Zn104 1.91"}, "bader_charges_e": {"Zn114": 1.22, "O128": -1.21}, "gap_eV": {"r²SCAN+rVV10": 1.23, "HSE06-D3(BJ)": 2.51}, "band_edges_from_the_vacuum_eV": {"r²SCAN+rVV10": {"highest_filled": -5.91, "lowest_empty": -4.68}, "HSE06-D3(BJ)": {"highest_filled": -6.73, "lowest_empty": -4.22}}, "dipole_e_Å": -0.02}, {"state": "the arriving gas", "is": "a molecule of H₂S", "lengths_Å": {"H130–S129": 1.34}, "stiff_vibrations_per_cm": [2692, 2705], "bonded_neighbours_Å": {"S129": "H130 1.34, H131 1.34", "H130": "S129 1.34"}, "bader_charges_e": {"S129": 0.12, "H130": -0.06}, "homo_lumo_gap_eV": {"r²SCAN+rVV10": 6.15, "HSE06-D3(BJ)": 6.45}}, {"state": "the adsorbed complex", "is": "a minimum off the path, the lowest that was found with the gas whole, which may lie at another site", "energy_eV": -0.94, "lengths_Å": {"H130–S129": 1.34, "S129–Zn113": 2.44, "H130–Zn98": 2.8}, "stiff_vibrations_per_cm": [2639, 2653], "bonded_neighbours_Å": {"Zn98": "O128 1.93, O122 1.93, O105 1.96, O90 2.02", "Zn113": "O121 1.88, O107 1.97, O105 1.97, S129 2.44", "S129": "H130 1.34, H131 1.35, Zn113 2.44", "H130": "S129 1.34"}, "bader_charges_e": {"Zn98": 1.25, "Zn113": 1.2, "S129": 0.13, "H130": 0.04, "sum over the atoms from the gas": 0.14}, "gap_eV": {"r²SCAN+rVV10": 1.25, "HSE06-D3(BJ)": 2.53}, "dipole_e_Å": 0.35, "other_bonds_since_the_reactants": "Zn113–S129 formed"}, {"state": "the surface after the step", "is": "a minimum", "energy_eV": -2.08, "lengths_Å": {"H130–O128": 0.97, "S129–Zn114": 2.41, "H130–S129": 3.22}, "stiff_vibrations_per_cm": [2643, 3761], "bonded_neighbours_Å": {"Zn114": "O122 1.91, O108 2.01, O106 2.01, S129 2.41", "O128": "H130 0.97, Zn104 2.02, Zn98 2.04, Zn120 2.09", "S129": "H131 1.35, Zn120 2.34, Zn114 2.41", "H130": "O128 0.97"}, "bader_charges_e": {"Zn114": 1.2, "O128": -1.3, "S129": -0.41, "H130": 0.64, "sum over the atoms from the gas": 0.22}, "gap_eV": {"r²SCAN+rVV10": 1.26, "HSE06-D3(BJ)": 2.54}, "band_edges_from_the_vacuum_eV": {"r²SCAN+rVV10": {"highest_filled": -5.86, "lowest_empty": -4.6}, "HSE06-D3(BJ)": {"highest_filled": -6.7, "lowest_empty": -4.16}}, "dipole_e_Å": 0.03, "other_bonds_since_the_reactants": "Zn120–S129 formed"}]}, "structures": {"about": "Positions in Å of the reacting groups and the atoms that hold them, with the vacuum along +z. The slab is periodic in its plane, so two bonded atoms may be printed a cell apart. The minima and saddles are r²SCAN+rVV10's.", "the surface before the step": "Zn98 0.01 10.37 14.51; Zn104 -3.22 10.37 14.51; O106 0.01 7.14 14.36; O108 3.23 7.14 14.36; Zn114 1.62 7.96 14.99; Zn120 -1.60 7.96 14.99; O122 1.62 9.77 15.34; O128 -1.60 9.77 15.34", "the surface after the step": "Zn98 0.10 10.31 14.38; Zn104 -3.30 10.38 14.42; O106 0.01 7.16 14.20; O108 3.13 7.16 14.50; Zn114 1.47 7.82 15.43; Zn120 -1.47 7.62 15.41; O122 1.58 9.73 15.35; O128 -1.61 9.71 15.32; S129 -0.05 7.36 17.25; H130 -1.57 10.01 16.23; H131 -0.06 6.02 17.13"}, "notes_on_the_results": {"doubts": ["One of the potential's lowest adsorbed complexes reacted as DFT relaxed it, by this step or another, so there may be a way with no barrier, or a deeper well before the saddle."]}, "run_times": ["search for the step's paths with the learned potential PET-MAD and D3(BJ), 2 runs (131 atoms): 2,382 to 3,244 s each on 16 vCPUs (AMD EPYC).", "first guesses at the step's saddles with the learned potential PET-MAD and D3(BJ), 2 runs (131 atoms): 211 to 332 s each on 16 vCPUs (AMD EPYC).", "searches for saddles and their ends with a learned potential, and not DFT, 5 runs (131 atoms): 21 to 183 s each on one shared H100.", "turning groups about their bonds, with no energies: 3 s on 4 vCPUs (Intel Xeon).", "relaxations with a learned potential, and not DFT, 3 runs (131 atoms): 19 to 44 s each on one shared H100.", "checks of the proposed structures with the learned potential PET-MAD and D3(BJ), 3 runs (131 atoms): 21 to 101 s each on 8 vCPUs (AMD EPYC).", "r²SCAN+rVV10 relaxation in VASP, with the learned potential PET-MAD choosing the steps, 11 runs (128 to 131 atoms): 898 to 4,888 s each on 32 vCPUs (AMD EPYC, Intel Xeon).", "r²SCAN+rVV10 single point in VASP, after a rough start in RPBE, 14 runs (128 to 131 atoms): 570 to 1,211 s each on 32 vCPUs (AMD EPYC, Intel Xeon).", "r²SCAN+rVV10 relaxation of a molecule in VASP, with the learned potential PET-MAD choosing the steps (3 atoms): 68 s on 8 vCPUs (AMD EPYC).", "r²SCAN+rVV10 single point of a molecule in VASP, after a rough start in RPBE (3 atoms): 72 s on 8 vCPUs (AMD EPYC).", "r²SCAN+rVV10 search for saddles and their ends in VASP, with the learned potential PET-MAD choosing the steps, 2 runs (131 atoms): 39,419 to 86,492 s each on 32 vCPUs (AMD EPYC).", "search for the lowest product with the learned potential PET-MAD and D3(BJ) (131 atoms): 253 s on 16 vCPUs (AMD EPYC).", "rev-vdW-DF2 single point of a molecule in VASP, after a rough start in RPBE (3 atoms): 44 s on 8 vCPUs (Intel Xeon).", "RPBE single point of a molecule in VASP, after a rough start in RPBE (3 atoms): 30 s on 8 vCPUs (Intel Xeon).", "HSE06-D3(BJ) single point of a molecule in VASP, after a rough start in RPBE (3 atoms): 36 s on 8 vCPUs (Intel Xeon).", "rev-vdW-DF2 single point in VASP, after a rough start in RPBE, 5 runs (128 to 131 atoms): 612 to 1,482 s each on 16 vCPUs (AMD EPYC, Intel Xeon).", "RPBE single point in VASP, after a rough start in RPBE, 5 runs (128 to 131 atoms): 518 to 833 s each on 16 vCPUs (AMD EPYC, Intel Xeon).", "HSE06-D3(BJ) single point in VASP, after a rough start in RPBE, 5 runs (128 to 131 atoms): 1,424 to 2,657 s each on 32 vCPUs (AMD EPYC).", "r²SCAN+rVV10 force constants by finite differences in VASP, 5 runs (128 to 131 atoms): 9,268 to 27,901 s each on 32 vCPUs (AMD EPYC, Intel Xeon).", "r²SCAN+rVV10 force constants by finite differences in VASP (3 atoms): 723 s on 8 vCPUs (Intel Xeon).", "r²SCAN+rVV10 relaxation in VASP, by a preconditioned L-BFGS, 3 runs (131 atoms): 1,575 to 2,030 s each on 32 vCPUs (AMD EPYC)."]}